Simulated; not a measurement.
{"formula": "Ga2GeS", "space_group": "I-42d", "property": "refractive index and optical absorption", "method": {"name": "r²SCAN by independent particles, moved to HSE06's gap, without excitons, local fields, phonons or spin–orbit coupling", "program": "dft", "known_error": "In our tests on 54 crystals with direct gaps over 1.2 eV, it missed the refractive index measured below the gap by 3% on average, while Abbe numbers were about a quarter too high, and absorption near the edge was often only half the measured."}, "notes": ["The onsets share the error of HSE06's gap. In our tests on 150 semiconductors to which it gave 1 to 4 eV, HSE06 missed the measured gap by 0.3 eV on average, and was up to about 1 eV too narrow in ionic ones.", "The remaining notes are on the crystal's structure and ground state.", "The gap in r²SCAN is typically 20 to 30% too narrow, by our tests."], "caution": "Some of these results are doubtful; see the notes after them.", "structure": {"cell": {"a": 5.581, "c": 11.332}, "sites": [["Ga", "8d", 0.2439, 0.25, 0.125], ["Ge", "4a", 0, 0, 0], ["S", "4b", 0, 0, 0.5]], "relaxed_in": "r²SCAN", "starting_structure": "a calculated one from the Alexandria database"}, "values": {"refractive_index_at_long_wavelengths": 3.21, "electronic_permittivity": 10.3, "refractive_index_at_589_nm": 3.91, "refractive_index_at_589_nm_by_polarisation": {"across c": 3.77, "along c": 4.17}, "birefringence_at_long_wavelengths": 0.116, "birefringence_at_589_nm": 0.394, "abbe_number": null, "onset_of_direct_absorption_at_1_per_μm_eV": 1.69, "onset_above_band_gap_eV": 0.12, "onset_of_direct_absorption_at_10_per_μm_eV": 2.38, "direct_absorption_at_589_nm_per_μm": 4.0, "efficiency_of_an_ideal_solar_cell_0.5_μm_thick_by_direct_absorption_percent": 27.1}, "ground_state": {"method": "r²SCAN", "program": "dft", "energy_above_hull_meV_per_atom": 11, "magnetic_order": "none"}, "notes_on_the_results": {"notes": ["Every transition is moved up by 0.38 eV, which makes the least direct gap 1.57 eV, as in HSE06. That is also its band gap.", "The transition across r²SCAN's least direct gap, at Γ, is allowed: its Kane energy 2|p|²/m is 4.5 eV, as a mean over polarisations (0.00 across c and 14 along c). Another strong transition lies only 0.10 eV higher, and isn't counted.", "Some polarisation reaches 1 per μm at 1.61 eV, and at 1.71 eV all of them do, a spread of 0.10 eV. By axis, it is first reached at 1.71 eV across c and 1.61 eV along c.", "Up to 9 eV, the mean ε₂, smoothed, has peaks of 13 at 2.9 eV, 13 at 4.1 eV, 14 at 4.8 eV and 10 at 6.4 eV.", "Light of 589 nm lies above the direct gap, so the index there is the real part of a complex one, which we haven't tested and which can change fast with the wavelength. The mean index rises by 0.6020 from 656 to 486 nm, for an Abbe number of 4.8, which doesn't count, since the crystal absorbs at or near those wavelengths.", "Sunlight (AM1.5G) offers 26.6 mA/cm² above the band gap of 1.57 eV, of which a film 500 nm thick on a mirror, with no reflection at its front, absorbs 23.2. With only the radiative loss of a perfect absorber with that gap, a film's efficiency would be 27.1%."]}, "run_times": {"this_property": ["HSE06 single point with band energies (8 atoms, 75 k-points, bands at 3 k-points): 48 s on 16 vCPUs (AMD EPYC).", "r²SCAN single point with independent-particle optics, 2 runs (8 atoms, 5×5×5 k-mesh): 22 s (1 k-point for the optics, 13 empty bands) and 3.2 min (34 empty bands) on 4 vCPUs (Intel Xeon).", "Together these used 27 vCPU-minutes."]}}